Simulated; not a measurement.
{"formula": "RbH2I3O9", "space_group": "P1", "property": "doping limits", "method": {"name": "r²SCAN supercells of the charged native defects, at one k-point, corrected for their size, and set against HSE06's band edges", "program": "VASP 6.6.1, with our DFT code for the band edges and the permittivity, and pydefect 0.10.1 for the correction", "known_error": "Where two crystals' limits differed by 0.75 eV or more, the one with the lower value had reached the higher measured carrier density in 26 of 26 p-type pairs, mostly against three oxides, and 36 of 47 n-type ones, and in wide gaps the limits can be too hopeful by 0.7 eV or more."}, "notes": ["A limit is the Fermi level at which the first of these native defects costs nothing, and says nothing of whether a dopant dissolves or is shallow. The growth may be as rich in I as the element is at 0 K, and isn't limited by the hot gas.", "The remaining notes are on the crystal's structure and ground state.", "The gap in r²SCAN is typically 20 to 30% too narrow, by our tests."], "caution": "Some of these results are doubtful; see the notes after them.", "structure": {"cell": {"a": 7.482, "b": 7.591, "c": 8.245, "alpha": 77.96, "beta": 85.04, "gamma": 82.76}, "sites": [["Rb", "1a", 0, 0, 0], ["Rb", "1a", 0.2767, 0.63, 0.3044], ["H", "1a", 0.1271, 0.8703, 0.6398], ["H", "1a", 0.1652, 0.3113, 0.6815], ["H", "1a", 0.5654, 0.2275, 0.4782], ["H", "1a", 0.7156, 0.4057, 0.8189], ["I", "1a", 0.2992, 0.5148, 0.8151], ["I", "1a", 0.4918, 0.1343, 0.2321], ["I", "1a", 0.5409, 0.9434, 0.8007], ["I", "1a", 0.7482, 0.6876, 0.4878], ["I", "1a", 0.7844, 0.5016, 0.0652], ["I", "1a", 0.9771, 0.1483, 0.4664], ["O", "1a", 0.0022, 0.5773, 0.0563], ["O", "1a", 0.0472, 0.355, 0.5002], ["O", "1a", 0.1034, 0.0015, 0.6488], ["O", "1a", 0.1792, 0.6534, 0.6457], ["O", "1a", 0.2297, 0.287, 0.7861], ["O", "1a", 0.2734, 0.0584, 0.2426], ["O", "1a", 0.3763, 0.7886, 0.9009], ["O", "1a", 0.4482, 0.2426, 0.4249], ["O", "1a", 0.4534, 0.3532, 0.0944], ["O", "1a", 0.5212, 0.4798, 0.7162], ["O", "1a", 0.5509, 0.851, 0.4999], ["O", "1a", 0.5955, 0.0179, 0.985], ["O", "1a", 0.6788, 0.6124, 0.308], ["O", "1a", 0.7409, 0.7832, 0.7954], ["O", "1a", 0.7581, 0.1626, 0.5759], ["O", "1a", 0.8251, 0.2812, 0.2043], ["O", "1a", 0.8308, 0.3875, 0.8754], ["O", "1a", 0.9103, 0.8381, 0.3819]], "relaxed_in": "r²SCAN", "starting_structure": "a measured one from the Crystallography Open Database"}, "values": {"host_band_gap_eV": 4.84, "p_type_limit_above_valence_band_eV": 1.23, "n_type_limit_below_conduction_band_eV": 2.31, "growth_for_these_limits": "the one that needs the least gas"}, "ground_state": {"method": "r²SCAN", "program": "our DFT code", "energy_above_hull_meV_per_atom": 0, "magnetic_order": "none"}, "notes_on_the_results": {"notes": ["The limits are from vacancies of Rb, H, I and O; the vacancy of a whole HI₂O₆ ion; interstitial Rb, H, I and O; the antisites O on Rb, O on H, O on I, Rb on O, H on O, I on O, I on Rb and H on I. Of the sites of H, I and O, only three each were calculated. Net charges are in brackets, with any spin. With its electrons paired, each is taken at its usual charges, or, if it has none, at growing charges of both signs, up to one that is too great for it, and beyond 4 only as far as its ions' full charges lead. Unpaired electrons are tried where one of those states has a level for them. A listed state needn't be the defect's stable one anywhere in the gap, and at a high charge may include carriers that the host traps beside it. No molecular ion was calculated as an interstitial. The supercell has 60 atoms, and its images lie 10.0 Å apart. There, at one mean-value k-point, away from Γ, VASP relaxed 181 defect structures with PBEsol, and then, with r²SCAN, each defect's best at each charge that it held. A relaxation stops, often at its first step in the second functional, once it is predicted to gain under 4 meV more in the first or 8 meV in the second, and that gain is counted. One that runs out of steps may have up to 50 meV left. The size correction (after Kumagai and Oba) uses a static permittivity of 6.9 to 14.0 by axis.", "Aligned by the mean electrostatic potential, HSE06's valence-band top lies 0.56 eV below r²SCAN's, and its conduction-band bottom 0.33 eV above r²SCAN's, whose gap is 3.95 eV with the supercell's settings. These values leave out spin–orbit coupling, which narrows the ground state's gap by 0.10 eV. The chemical potentials are bounded by the crystal's competing phases, calculated in our DFT code with r²SCAN at 0 K, and by H₂ and O₂ at 1000 K and 1 bar, with free energies from CODATA and the NIST-JANAF tables. Any lower form of its own formula is ignored.", "p-type limit: 1.23 eV, counted from the valence-band top into the gap. With the Fermi level there, interstitial H (+) costs nothing. This is with chemical potentials, counted from the elements at 0 K, of −3.97 eV for Rb, −1.39 eV for H, 0.00 eV for I and −0.35 eV for O, in equilibrium with elemental I, solid H₂O from the Materials Project and solid RbIO₃ from the Materials Project. By these energies the crystal can't form from H₂ and O₂ at 1000 K and 1 bar (−0.71 eV for H and −1.10 eV for O), so the growth that needs the least of those gases is taken, whether or not it is the best. For p-type doping it is usually the worst.", "In that growth, with the Fermi level at the valence-band top, the formation energies, in the order in which the donors would pin it, are −1.23 eV for interstitial H (+), −2.38 eV for the O vacancy (2+), −3.90 eV for I on Rb (4+), −2.24 eV for I on Rb (3+, spin 1/2), −1.76 eV for Rb on O (3+), −0.65 eV for O on H (3+), −0.27 eV for O on H (2+, spin 1/2), −0.09 eV for the O vacancy (+, spin 1/2), −0.11 eV for I on O (2+, spin 1/2), 0.35 eV for Rb on O (2+, spin 1/2), 0.28 eV for I on O (+), 0.58 eV for O on Rb (2+, spin 1/2), 1.13 eV for O on I (3+, spin 1), 0.41 eV for the HI₂O₆ vacancy (+), 0.68 eV for interstitial Rb (+), 0.96 eV for O on H (+), 1.00 eV for H on O (+), 1.66 eV for Rb on O (+), 1.68 eV for O on Rb (+) and 3.32 eV for O on I (+). For interstitial I (5+), O on Rb (3+), O on Rb (4+), a lower form of Rb on O (+), I on O (3+), I on O (5+), I on O (7+) and I on O (4+) there is only a rough estimate from PBEsol, by which each would pin the Fermi level later. Interstitial H (+) has 1 O at 0.97 Å.", "n-type limit: 2.31 eV, counted from the conduction-band bottom into the gap. With the Fermi level there, the H vacancy (−) costs nothing. This is in the same growth.", "In that growth, with the Fermi level at the conduction-band bottom, the formation energies, in the order in which the acceptors would pin it, are −2.31 eV for the H vacancy (−), −2.19 eV for the Rb vacancy (−), −6.63 eV for H on I (4−), −4.84 eV for O on Rb (3−), −4.06 eV for H on I (3−, spin 1/2), −2.69 eV for interstitial O (2−), −2.23 eV for O on Rb (2−, spin 1/2), −2.40 eV for O on H (3−), −1.11 eV for O on H (2−, spin 1/2), −0.10 eV for interstitial O (−, spin 1/2), −0.05 eV for O on H (−), −0.04 eV for O on Rb (−), 0.51 eV for I on O (−) and 1.71 eV for O on I (−, spin 1). For the I vacancy (5−), a lower form of interstitial O (2−), interstitial H (−), interstitial H (2−), O on Rb (4−), a lower form of O on H (3−), O on I (3−), O on I (5−), O on I (7−), O on I (2−), O on I (4−), Rb on O (−), Rb on O (3−), a lower form of H on I (4−) and I on O (3−) there is only a rough estimate from PBEsol, by which each would pin the Fermi level later. Around the H vacancy (−), its nearest O (at first 1.00 Å away) moves about 0.25 Å outwards.", "HSE06 often falls short in a gap this wide. DD-RSH-CAM, a hybrid whose exact exchange follows the crystal's screening in r²SCAN, puts the band edges 6.4 eV apart, by our DFT code and without spin–orbit coupling. In oxides that is often 0.5 eV or more too wide. With its edges in place of HSE06's, the same defects would give a p-type limit of 2.22 eV and an n-type limit of 2.87 eV. In our tests on four oxides and nitrides, published n-type limits lay within about 0.2 eV of DD-RSH-CAM's, and three p-type ones between the two hybrids'.", "The HI₂O₆ vacancy (2+) is left out, since it doesn't hold that charge here, and takes electrons from the valence band or from distant atoms. Whether a defect holds a charge was tested only in PBEsol or r²SCAN, so a state that is left out might be held with the Fermi level between r²SCAN's band edge and HSE06's. One of the runs for O on I (3+, spin 1) gave no usable energy, so a cheaper form may have been missed."]}, "run_times": {"this_property": ["Our DFT code, r²SCAN single point (30 atoms, 3×3×3 k-mesh): 15 s on 16 vCPUs (AMD EPYC).", "Our DFT code, HSE06 single point with band energies (30 atoms, 18 k-points, bands at 4 k-points): 5.5 min on 16 vCPUs (AMD EPYC).", "Our DFT code, r²SCAN single point with band energies (30 atoms, 48 k-points, bands at 4 k-points): 19 s on 16 vCPUs (AMD EPYC).", "Our DFT code, r²SCAN DFPT Γ-point phonons, permittivity and Born charges with their ground state (30 atoms, 3×3×3 k-mesh, further k-points of its own for the field's response): 2.9 min on 16 vCPUs (AMD EPYC).", "pydefect, finite-size charge corrections, 224 runs: 2 to 4 s each on 4 vCPUs (AMD EPYC), summing to 9.4 min.", "Our DFT code, r²SCAN DFPT permittivity and Born charges with their ground state (30 atoms, 3×3×3 k-mesh, further k-points of its own for the field's response): 33 s on 16 vCPUs (AMD EPYC).", "Our DFT code, RPA@r²SCAN dielectric matrix at one q-point with its ground state (30 atoms, 2 k-points, 1,892 empty bands, 150 eV screening cutoff): 77 s on 16 vCPUs (AMD EPYC).", "Our DFT code, DD-RSH-CAM single point (30 atoms, 18 k-points): 4.6 min on 16 vCPUs (AMD EPYC).", "Our DFT code, DD-RSH-CAM's screened stand-in single point with band energies (30 atoms, 18 k-points, bands at 4 k-points): 6.1 min on 16 vCPUs (AMD EPYC).", "Its runs, timed or not, include those on the perfect crystal, and any on an element, but not those behind its hull of competing phases."]}}